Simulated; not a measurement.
{"formula": "Na2(UO2)3(P2O7)2", "space_group": "P-1", "property": "relaxed structure and formation energy", "method": {"name": "r²SCAN", "program": "dft", "known_error": "On compounds of Pa to Cm in our tests, with or without rVV10, it missed over 50 measured formation enthalpies by 0.07 to 0.08 eV per atom and 147 volumes by 2.2% on average. Its competing phases and elements may have used any of our builds. Put on one zero, their energies agreed within 0.13 meV per atom in nine of ten, but about one magnetic run in fifty ended in another state."}, "notes": ["A learned potential took the relaxation's first steps, and DFT finished it. No distortion of lower symmetry was looked for, except any that an order of spins or orbitals brings, so the crystal may be unstable against one.", "The values with spin–orbit coupling rest on a further run, with no atom moved. All the others leave it out. With Pa to Cm we haven't tested the coupling's effect on the formation energy against measurement, and it can differ much between functionals and between programs.", "The hull is built from a list of measured and predicted phases of these elements, in the same method. Most of those were relaxed by a learned potential and then loosely by DFT, which in a few left the potential's cell as it was.", "In our tests the cohesive energies of Th to Cm missed by up to 1 eV per atom.", "A label such as U1 counts that element's sites, in the structure's order.", "The formation energy is relative to bcc Na, α-U, black P (measured enthalpies usually start from red P or else from white P, which lies higher) and O₂ molecules.", "Our list of phases has no other structure of this formula, so none was compared.", "Uranium has no stable isotope, so this crystal is radioactive.", "Where empty 5f levels set the gap, that in r²SCAN can be far narrower than a hybrid functional's, and we haven't tested it against measurement.", "With spin–orbit coupling a gap in r²SCAN is usually too narrow, so it needn't be nearer the real one than the gap without."], "values": {"formation_energy_eV_per_atom": -2.788, "energy_above_hull_meV_per_atom": 0, "cohesive_energy_eV_per_atom": 5.85, "band_gap_eV": 2.39, "gap_is_direct": true, "least_direct_gap_eV": 2.39, "density_g_per_cm3": 4.72, "volume_Å3_per_atom": 14.62, "magnetic_order": "none", "formation_energy_with_spin_orbit_eV_per_atom": -2.797, "band_gap_with_spin_orbit_eV": 2.16, "least_direct_gap_with_spin_orbit_eV": 2.16, "dimensions_of_bonding": 3, "is_polar": false, "nearest_neighbours_Å": {"P–O": 1.5, "U–O": 1.76, "Na–O": 2.24}, "neighbours": {"Na": "6 O (5 at 2.24 to 2.49 and 1 at 2.98 Å) [1 more O at 3.55 Å]", "U1": "6 O (2 at 1.79, 2 at 2.31 and 2 at 2.32 Å, the nearest two 180° apart) [UO₆ octahedron, uneven bonds, angles 85 to 95°]", "U2": "7 O (2 at 1.76 to 1.78 and 5 at 2.29 to 2.60 Å, the nearest two 178° apart) [distorted UO₇ pentagonal bipyramid]", "P1 and P2": "4 O at 1.50 to 1.61 Å", "O1": "1 P at 1.53 Å and 2 U at 2.38 and 2.60 Å", "O2 and O5": "1 U at 1.78 to 1.79 Å and 1 Na at 2.29 to 2.49 Å", "O3": "1 P at 1.50 Å and 1 U at 2.29 Å", "O4, O8 and O9": "1 P at 1.51 to 1.53 Å, 1 Na at 2.24 to 2.42 Å and 1 U at 2.32 to 2.45 Å", "O6": "1 P at 1.53 Å, 1 U at 2.31 Å and 1 Na at 2.98 Å", "O7": "2 P at 1.59 and 1.61 Å (137° apart)", "O10": "1 U at 1.76 Å"}, "shortest_distances_of_other_pairs_Å": {"Na–P": 3.22, "Na–U": 3.53}, "lowest_mixture_of_other_formulas": [{"formula": "U2O3(PO4)2", "space_group": "I4/mmm", "share_of_atoms": 0.517, "formation_energy_eV_per_atom": -2.841, "structure_is_from": "our own calculations"}, {"formula": "Na2UO2(P2O7)", "space_group": "Pna2_1", "share_of_atoms": 0.483, "formation_energy_eV_per_atom": -2.705, "structure_is_from": "the Materials Project"}], "energy_above_that_mixture_meV_per_atom": -13}, "structure": {"cell": {"a": 5.343, "b": 6.745, "c": 12.655, "alpha": 92.26, "beta": 99.04, "gamma": 109}, "sites": [["Na", "2i", 0.4276, 0.454, 0.1664], ["U", "1a", 0, 0, 0], ["U", "2i", 0.1352, 0.6709, 0.3741], ["P", "2i", 0.0096, 0.1849, 0.3546], ["P", "2i", 0.4667, 0.0464, 0.8128], ["O", "2i", -0.0005, 0.688, 0.5439], ["O", "2i", 0.0239, 0.2683, 0.0267], ["O", "2i", 0.1115, 0.004, 0.3724], ["O", "2i", 0.1595, 0.348, 0.2872], ["O", "2i", 0.1999, 0.4186, 0.7005], ["O", "2i", 0.275, 0.1065, 0.8747], ["O", "2i", 0.3011, 0.9083, 0.7042], ["O", "2i", 0.3268, 0.7607, 0.2177], ["O", "2i", 0.3961, 0.0919, 0.1249], ["O", "2i", 0.4665, 0.7497, 0.4465]], "relaxed_in": "r²SCAN", "before_relaxation": {"source": "a guess, made by putting other elements into another crystal's structure, and relaxing or resizing it with learned potentials", "space_group": "P-1", "cell": {"a": 5.424, "b": 6.778, "c": 12.713, "alpha": 93.53, "beta": 98.24, "gamma": 109.45}, "sites": [["Na", "2i", 0.4254, 0.4433, 0.1745], ["U", "1a", 0, 0, 0], ["U", "2i", 0.1385, 0.6752, 0.3751], ["P", "2i", 0.0055, 0.1835, 0.3542], ["P", "2i", 0.4677, 0.0487, 0.8132], ["O", "2i", 0.0083, 0.692, 0.5434], ["O", "2i", 0.0351, 0.2706, 0.0352], ["O", "2i", 0.0963, 0.0004, 0.3683], ["O", "2i", 0.1658, 0.3504, 0.2925], ["O", "2i", 0.1937, 0.4241, 0.7002], ["O", "2i", 0.2823, 0.1037, 0.8798], ["O", "2i", 0.2956, 0.9009, 0.7088], ["O", "2i", 0.3428, 0.7586, 0.2226], ["O", "2i", 0.3823, 0.0784, 0.1276], ["O", "2i", 0.4697, 0.7658, 0.4465]]}}, "notes_on_the_results": {"notes": ["Through its 6 O, Na shares edges with 2 U and 1 P, and corners with 2 U and 2 P. Through its 6 O, U1 shares edges with 2 Na, and corners with 2 Na and 4 P. Through its 7 O, U2 shares edges with 1 Na, 1 U and 1 P, and corners with 1 Na and 3 P. Through its 4 O, P1 shares an edge with 1 U, and corners with 1 Na, 2 U and 1 P (P–O–P 137°). Through its 4 O, P2 shares an edge with 1 Na, and corners with 1 Na, 3 U and 1 P (P–O–P 137°).", "No moments survive from a start with parallel spins.", "The band gap is direct, at the zone-boundary point k = (0.5, −0.5, 0). The conduction bands are as low at the zone-boundary point k = (0.5, 0, −0.5), to within 0.01 eV. Here k is in the reciprocal axes of the conventional cell."]}, "run_times": {"relaxation_and_ground_state": ["The learned potential PET-OMat, first guess at the structure, which DFT may not use (29 atoms): 18 s on 4 vCPUs (AMD EPYC).", "r²SCAN single point, 2 runs (29 atoms): 18 s (24 k-points, spin-polarised) and 26 s (112 k-points) on 16 vCPUs (Intel Xeon).", "r²SCAN single point (29 atoms, 18 k-points): 33 s on 4 vCPUs (Intel Xeon).", "r²SCAN relaxation (29 atoms, 24 k-points, 12 steps): 56 s on 16 vCPUs (AMD EPYC).", "r²SCAN single point with band energies, 3 runs (29 atoms, 24 k-points): from 21 s (bands at 53 k-points) to 27 s (bands at 109 k-points) on 16 vCPUs, summing to 69 s.", "r²SCAN+SOC single point with band energies, 2 runs (29 atoms, 18 k-points): 28 s (bands at 12 k-points) and 29 s (with a search for the band edges over many further k-points) on 16 vCPUs (Intel Xeon).", "Together these used 64 vCPU-minutes."]}}